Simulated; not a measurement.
{"formula": "C5H9Cl4FeN2", "space_group": "P2_1", "property": "magnetic ground state among collinear orders", "method": {"name": "r²SCAN+rVV10", "program": "dft", "known_error": "On insulators without a U in our tests, it told rightly whether a magnet has a net moment or is an antiferromagnet in 124 of 135, missed measured ordered moments by 0.4 μB on average, and gave an order to 9 of 22 that really have none. Its competing phases and elements may have used any of our builds. Put on one zero, their energies agreed within 0.13 meV per atom in nine of ten, but about one magnetic run in fifty ended in another state."}, "notes": ["The moments are spins alone, and a site's is that within a sphere whose radius is about 0.4 of its atom's shortest bond.", "A label such as Cl1 counts that element's sites, in the structure's order.", "Without a U, the gap in r²SCAN+rVV10 of a compound with moments on an open d shell can be several times too narrow."], "caution": "Some of these results are doubtful; see the notes after them.", "values": {"magnetic_order": "antiferromagnetic", "kind_of_order_is_decided_in_this_method": true, "net_moment_μB_per_formula_unit": 0.0, "site_moments_μB": {"Fe": [3.78, -3.78], "Cl1": [0.18, -0.18], "Cl2": [0.16, -0.16], "Cl3": [0.16, -0.16], "Cl4": [0.16, -0.16]}, "list_of_orders": [{"order": "spins opposed in none of the Fe–Fe pairs at 6.17 Å, all at 6.45 Å and none at 8.17 Å", "energy_meV_per_magnetic_atom": -2.1}, {"order": "the ground state's order (spins opposed in none of the Fe–Fe pairs at 6.17 Å, none at 6.45 Å and all at 8.17 Å)", "energy_meV_per_magnetic_atom": -2.1}, {"order": "spins opposed in all of the Fe–Fe pairs at 6.17 Å, all at 6.45 Å and none at 8.17 Å", "energy_meV_per_magnetic_atom": -1.6}, {"order": "spins opposed in all of the Fe–Fe pairs at 6.17 Å, none at 6.45 Å and all at 8.17 Å", "energy_meV_per_magnetic_atom": -1.6}, {"order": "parallel spins", "energy_meV_per_magnetic_atom": 0}]}, "structure": {"cell": {"a": 6.169, "b": 13.748, "c": 6.452, "beta": 90.01}, "sites": [["N", "2a", 0.0994, 0, 0.1212], ["N", "2a", 0.0636, 0.3975, 0.0793], ["H", "2a", -0.1652, 0.5188, 0.5629], ["H", "2a", 0.0139, 0.1136, 0.3185], ["H", "2a", 0.1823, 0.8852, 0.6864], ["H", "2a", 0.2696, 0.3529, 0.3179], ["H", "2a", 0.1592, 0.2578, 0.1618], ["H", "2a", 0.2971, 0.1008, 0.2673], ["H", "2a", 0.2154, 0.4448, 0.797], ["H", "2a", 0.388, 0.0197, 0.9412], ["H", "2a", 0.3676, 0.3329, 0.0616], ["Fe", "2a", 0.2526, 0.6926, 0.2473], ["C", "2a", 0.1463, 0.0625, 0.2976], ["C", "2a", 0.1321, 0.9186, 0.8297], ["C", "2a", 0.0803, 0.4473, 0.9029], ["C", "2a", 0.2344, -0.0167, 0.956], ["C", "2a", 0.2257, 0.331, 0.1613], ["Cl", "2a", 0.0982, 0.2079, 0.7137], ["Cl", "2a", 0.3278, 0.6771, 0.9148], ["Cl", "2a", 0.4058, 0.8269, 0.3644], ["Cl", "2a", 0.3584, 0.5589, 0.4062]], "relaxed_in": "r²SCAN+rVV10", "starting_structure": "a measured one from the Crystallography Open Database"}, "ground_state": {"method": "r²SCAN+rVV10", "program": "dft", "energy_above_hull_meV_per_atom": 176}, "notes_on_the_results": {"notes": ["By their coarse meshes of k-points, the list's energies can be several meV off.", "The crystal's relaxation moved far from the starting structure.", "Its volume ends 9% smaller than in the measured structure from which it began. The calculation leaves out thermal and zero-point expansion.", "Spins are parallel out to 6.45 Å, and opposed in all of the Fe–Fe pairs at 8.17 Å and in all at 8.20 Å. The spins form alternating (010) layers, 6.9 Å apart. With its spins parallel, the net moment is 5.00 μB per formula unit, which counts the spin outside the spheres too.", "This is the lowest state found from 13 collinear starts. The list's distances and energies, per Fe, are from rougher runs with fewer k-points, on the structure relaxed from parallel spins. With the full k-points, and relaxed only where that promised a gain, this state lies 2.1 meV per Fe below parallel spins. Relaxing this order promised next to no gain, so its structure is the one to which the parallel start relaxed. The list leaves out further states, from −1.1 up."]}}